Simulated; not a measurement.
{"formula": "CaMgAmNbO6", "space_group": "Pc", "property": "orbital make-up of the electronic states", "method": {"name": "r²SCAN, with Löwdin's projections of the states", "program": "our DFT code", "known_error": "In our tests on 61 crystals, our DFT code and VASP agreed within 0.05 eV on a centre and 1 point on a share nine times in ten, but another choice of orbitals often changes a share by 10 to 60% of itself, and typically moves a centre by 0.1 eV, or by 0.3 for an early metal's d and 0.7 for a metal's p."}, "notes": ["Our DFT code projects the states on free atoms' orbitals, made orthogonal by Löwdin's method, and our own script averages over energy, so counts and shares are approximate.", "A shell's centre is the mean energy of the middle 80% of its filled states, over all its element's atoms, and its marks are the means around their 10% and 90% points. Its count includes its share of the bonds, so a formally empty shell has one too.", "What a shell has below the lowest energy that is counted, as in the 2s bands of N, O and F, is left out, so its count can be short.", "Energies are from the valence-band top, and states are counted down to −12 eV. A shell may have gaps between its marks, so its centre is a mean and needn't be a level. Weight in a distant band can pull a mark far out, and the centre too.", "In reality the 5f states of Am are much changed by spin–orbit coupling and by correlation, which are left out, so their figures are only a rough guide.", "The shares of the highest filled and the lowest empty state are means over any states that are degenerate with them. Those within 0.3 eV can differ, since a flatter band nearby can outweigh that state.", "The rest of the states lies in shells that aren't named, such as most elements' outer s, or in no orbital, as between the atoms. Most metals' empty p shells aren't projected on, so their neighbours' counts and shares take in part of that weight.", "The empty d shell of Ca is projected on for the shares, and not for the counts.", "The d shells of Ca and Am are wide enough to take in part of the neighbours' states, so their weight in the filled states can be too high.", "The remaining notes are on the crystal's structure and ground state.", "Nearly all the compounds of Am from which the hull is built are copies of like elements' compounds, so a missing competing phase is likelier than usual.", "A partly filled 5f shell has several states in r²SCAN, and a calculation can end in one that is up to 0.1 eV per atom above the lowest, with another gap and another ranking of the magnetic orders. In our tests against measurement, r²SCAN bound trivalent americium too weakly, by about 0.8 eV for each Am atom, and tetravalent by 0.4. So it can make americium divalent where it really isn't.", "The ground state's moments on americium are the spins alone, without the orbital moments that spin–orbit coupling brings. In trivalent americium, the usual kind, the orbital moment cancels the spin, so americium may really have no moment.", "r²SCAN puts the filled 5f levels of americium too high and the empty ones too low, so the real gap may be much wider than r²SCAN's, as it was by 1.5 to 2 eV in our tests of three dioxides.", "The ground state's two gaps alone don't show whether spin–orbit coupling has inverted the bands.", "With spin–orbit coupling a gap in r²SCAN is usually too narrow, unless the bands are inverted, so it needn't be nearer the real one than the gap without.", "r²SCAN can choose the wrong magnetic order, or give one to a crystal that really has none."], "values": {"filled_shells": {"Am 6d": {"electrons_per_atom": 1.2, "centre_eV": -4.53, "lower_mark_eV": -6.0, "upper_mark_eV": -2.7}, "Am 5f": {"electrons_per_atom": 6.2, "centre_eV": -0.76, "lower_mark_eV": -2.6, "upper_mark_eV": -0.2}, "Nb 4d": {"electrons_per_atom": 2.5, "centre_eV": -5.35, "lower_mark_eV": -6.2, "upper_mark_eV": -3.9}, "O 2p": {"electrons_per_atom": 5.0, "centre_eV": -3.79, "lower_mark_eV": -5.7, "upper_mark_eV": -2.4}}, "shares_within_0.3_eV_of_the_valence_band_top_percent": {"Am 5f": 87, "O 2p": 9, "Am 6d": 1, "Nb 4d": 1, "the rest": 1}, "shares_within_0.3_eV_of_the_conduction_band_bottom_percent": {"Am 5f": 86, "O 2p": 9, "Nb 4d": 1, "Am 6d": 1, "the rest": 2}, "shares_of_the_highest_filled_state_percent": {"Am 5f": 81, "O 2p": 15, "Am 6d": 2, "Nb 4d": 1, "the rest": 1}, "shares_of_the_lowest_empty_state_percent": {"Am 5f": 89, "O 2p": 4, "Nb 4d": 2, "Am 6d": 1, "the rest": 3}, "other_spins_edge_below_the_valence_band_top_eV": 2.17, "other_spins_edge_above_the_conduction_band_bottom_eV": 1.58, "top_and_bottom_have_opposite_spins": false}, "structure": {"cell": {"a": 5.48, "b": 5.63, "c": 9.536, "beta": 124.89}, "sites": [["Ca", "2a", 0, 0.199, 0], ["Mg", "2a", 0.2414, 0.2487, 0.7504], ["Am", "2a", 0.483, 0.2973, 0.4972], ["Nb", "2a", 0.7406, 0.2481, 0.2488], ["O", "2a", 0.0864, 0.0572, 0.2969], ["O", "2a", 0.4021, 0.4371, 0.2104], ["O", "2a", 0.5088, 0.0524, 0.7026], ["O", "2a", 0.5841, 0.2773, 0.0055], ["O", "2a", 0.8943, 0.2158, 0.4961], ["O", "2a", 0.9804, 0.4591, 0.7986]], "relaxed_in": "r²SCAN", "starting_structure": "a guess, made by putting other elements into another crystal's structure, with its cell estimated from like compounds, by learned potentials and a fit to DFT's volumes"}, "ground_state": {"method": "r²SCAN", "program": "our DFT code", "energy_above_hull_meV_per_atom": 16, "magnetic_order": "ferromagnetic"}, "run_times": {"this_property": ["Our DFT code, r²SCAN single point with density of states, 2 runs (20 atoms, 120 k-points, 700-point k-mesh for the density of states, spin-polarised): 4.1 to 5.7 min each on 16 vCPUs (Intel Xeon).", "Of these, the runs added for the analysis of the shells (methods run: r²SCAN) used 65 vCPU-minutes.", "Of these, the runs added for the analysis of the band edges (methods run: r²SCAN) used 91 vCPU-minutes.", "A calculation may also rest on runs that weren't added for it."]}}